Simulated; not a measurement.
{"formula": "TaRu3", "space_group": "Pnma", "property": "optical response and colour of a metal", "method": {"name": "r²SCAN", "program": "dft", "known_error": "In our tests on 21 metals, its reflectance near 633 nm missed the measured one by 4 percentage points in the median, but by 19 to 28 in copper, TiN and AuAl₂, and in an earlier test by 38 in VN."}, "notes": ["The spectrum is that of independent particles, without local fields or spin–orbit coupling. The free electrons' damping isn't calculated, but taken as 0.1 eV. The transitions between bands are smeared by 0.1 eV, and their lifetimes, which would smooth peaks and dips, are left out.", "A reflectance is a flat surface's at normal incidence, and the colour is that of its mirror reflection in daylight. They and ε are means over polarisations. The film is free-standing and has that mean ε, and the sunlight is AM1.5G. The sphere is far smaller than the wavelength, and a value for a range is a mean over photon energy.", "The lowest plasmon is taken as the first energy at which ε₁ rises through zero with an ε₂ under 2, or under 5 if that zero is sharp. The strongest peak of energy loss can lie far higher. Over 8 eV ε₁ often grazes zero, so the plasmon can be many eV wide, and another zero could have counted. Its energy hasn't been tested against measurement."], "caution": "The crystal's structure or ground state is in some doubt; see the notes after the results.", "structure": {"cell": {"a": 4.839, "b": 8.797, "c": 5.477}, "sites": [["Ta", "4c", 0.0826, 0.25, 0.108], ["Ru", "4c", 0.087, 0.25, 0.6128], ["Ru", "8d", 0.2336, 0.5064, 0.3678]], "relaxed_in": "r²SCAN", "starting_structure": "a calculated one from the Alexandria database"}, "values": {"unscreened_plasma_energy_of_free_electrons_eV": 3.96, "least_unscreened_plasma_energy_over_polarisations_eV": 3.12, "polarisation_of_plasmon_and_onset": "along c", "lowest_plasmon_eV": 10.98, "interband_onset_eV": null, "reflectance_percent": {"450 nm": 65, "550 nm": 65, "633 nm": 65, "650 nm": 65}, "permittivity_at_633_nm": {"ε1": -1.0, "ε2": 41}, "interband_ε2": {"0.5 eV": 144, "0.75 eV": 108, "1 eV": 69, "1.25 eV": 54, "1.5 eV": 52, "2 eV": 41, "3 eV": 28, "5 eV": 13}, "plasmonic_quality_−ε1/ε2_at_633_nm": 0.03, "colour_CIELAB": {"L*": 85, "a*": 0, "b*": 1, "C*": 1}, "sunlight_absorbed_by_an_opaque_piece_percent": 31, "daylight_through_a_10_nm_film_percent": 10, "width_of_hyperbolic_range_eV": 0.0, "absorption_of_a_small_sphere_in_water_um2_per_um3": {"400 to 700 nm": 7.6, "700 to 1350 nm": 2.6}, "mean_interband_ε2_from_800_to_2500_nm": 81}, "ground_state": {"method": "r²SCAN", "program": "dft", "energy_above_hull_meV_per_atom": 108, "magnetic_order": "none"}, "notes_on_the_results": {"notes": ["The free electrons' plasma energy is 3.96 eV (3.9 along a, 3.1 along b and 4.7 along c). The plasmon is given for light polarised along c, where the crystal conducts best. That polarisation's ε₁ first rises through zero at 2.23 eV, but with an ε₂ of 34 that is too damped to count as a plasmon. The lowest zero that is sharp, or has little loss, is the plasmon at 10.98 eV.", "For light polarised along c, the ε₂ of the transitions between bands is already over 1 at 0.3 eV, the lowest energy that is looked at, so no onset is given. A clear window, in which it stays under 1 just above the plasmon, is looked for only where the plasmon lies under 5 eV.", "At 633 nm, by axis, ε is −7.7 + 41i along a, 4.8 + 47i along b and −0.20 + 36i along c. Depending on the polarisation, it reflects 67% along a, 65% along b and 63% along c, a contrast of 5 points by the unrounded values.", "The absorption of a small sphere of it in water has no strong, clear peak between 0.5 and 5 eV, but rises to 35 μm² per μm³ by 5 eV. The sphere's plasmon needs ε₁ near −3.5 and a small ε₂.", "From 0.31 eV to 2.16 eV, ε₁ is negative for one polarisation and positive for another, and that is the widest of several such stretches. But to count as hyperbolic it has to be larger in size than ε₂ in both, and no such range is 0.05 eV wide. Within that stretch it comes nearest at 1.24 eV, where ε is −8.4 + 59i along a, 13 + 54i along b and −12 + 51i along c.", "The remaining notes are on the crystal's structure and ground state.", "Another structure of this formula, one from the Materials Project in space group Pm-3m, lies 43 meV per atom below the crystal."]}, "run_times": {"this_property": ["r²SCAN single point with independent-particle optics (16 atoms, 252 k-points, 126-point k-mesh for the optics, 276 bands, k·p interpolation between the k-points): 4.8 min on 4 vCPUs (Intel Xeon)."]}}